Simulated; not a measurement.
{"formula": "UCo5", "space_group": "R-3m", "property": "relaxed structure and formation energy", "method": {"name": "r²SCAN", "program": "dft", "known_error": "On compounds of Pa to Cm in our tests, with or without rVV10, it missed over 50 measured formation enthalpies by 0.07 to 0.08 eV per atom and 147 volumes by 2.2% on average. Its competing phases and elements may have used any of our builds. Put on one zero, their energies agreed within 0.13 meV per atom in nine of ten, but about one magnetic run in fifty ended in another state."}, "notes": ["The values with spin–orbit coupling rest on a further run, with no atom moved and the spins started along c. All the others leave it out. With Pa to Cm we haven't tested the coupling's effect on the formation energy against measurement, and it can differ much between functionals and between programs.", "The hull is built from a list of measured and predicted phases of these elements, in the same method. Most of those were relaxed by a learned potential and then loosely by DFT, which in a few left the potential's cell as it was.", "In our tests the cohesive energies of 22 transition metals missed by 0.4 eV per atom on average, and a compound carries its elements' errors in proportion.", "In our tests the cohesive energies of Th to Cm missed by up to 1 eV per atom.", "The states at the Fermi level are averaged over about 0.1 eV.", "A label such as U1 counts that element's sites, in the structure's order.", "r²SCAN puts the magnetic metals Cr, Fe and Co too low in energy beside many of their compounds, so one that has been made can seem unstable, most of all where that element is among its competing phases. In our tests, the formation energies of CoSb, Co₂P, Zr₂Co, HfCo₂, FeGe, FeSi and Cr₃Si lay about 0.1 to 0.2 eV per atom above measured ones, but those of Pt's alloys with Cr or Fe (CrPt₃, FePt, FePt₃ and Fe₃Pt) lay about as far below.", "A partly filled 5f shell has several states in r²SCAN, and a calculation can end in one that is up to 0.1 eV per atom above the lowest, with another gap and another ranking of the magnetic orders. In our tests, r²SCAN's volumes for metals with moments on uranium ran from 4% too small to 7% too large.", "The moments on uranium are the spins alone, without the orbital moment, which opposes the spin and is usually as large or larger. The real moments on uranium, and their order, may be quite different, and in many such metals they vanish.", "Uranium has no stable isotope, so this crystal is radioactive.", "DFT can miss strong correlation in the 5f bands of uranium, so the real states at the Fermi level may be quite different.", "r²SCAN can give a metal moments that are too large, or that the real one lacks, and can choose the wrong order."], "caution": "Some of these results are doubtful; see the notes after them.", "values": {"formation_energy_eV_per_atom": -0.016, "energy_above_hull_meV_per_atom": 35, "cohesive_energy_eV_per_atom": 4.87, "band_gap_eV": 0.0, "states_at_fermi_level_per_eV_per_atom": 0.85, "unenhanced_sommerfeld_coefficient_mJ_per_K2_per_mol_of_atoms": 1.99, "density_g_per_cm3": 11.23, "volume_Å3_per_atom": 13.13, "magnetic_order": "ferrimagnetic", "kind_of_order_is_decided_in_this_method": true, "net_moment_μB_per_formula_unit": 4.91, "formation_energy_with_spin_orbit_eV_per_atom": -0.044, "band_gap_with_spin_orbit_eV": 0.0, "states_at_fermi_level_with_spin_orbit_per_eV_per_atom": 0.94, "dimensions_of_bonding": 3, "is_polar": false, "nearest_neighbours_Å": {"Co–Co": 2.35, "U–Co": 2.74}, "neighbours": {"U1": "18 Co (6 at 2.74 and 12 at 3.15 Å) and 2 U at 3.66 Å", "U2": "15 Co at 2.76 to 2.97 Å and 1 U at 3.66 Å", "Co1": "9 Co (3 at 2.39, 3 at 2.46 and 3 at 2.83 Å) and 3 U at 2.78 Å [icosahedron]", "Co2": "9 Co (3 at 2.46, 3 at 2.50 and 3 at 2.74 Å) and 3 U at 2.74 Å", "Co3": "13 Co at 2.50 to 3.06 Å and 3 U at 2.97 Å", "Co4": "10 Co (4 at 2.37, 2 at 2.39 and 4 at 2.68 Å) and 2 U at 2.76 Å [icosahedron]", "Co5": "8 Co (7 at 2.35 to 2.50 and 1 at 3.06 Å) and 4 U (2 at 2.86 and 2 at 3.15 Å) [distorted icosahedron]"}, "lowest_mixture_of_other_formulas": [{"formula": "U2Co17", "space_group": "R-3m", "share_of_atoms": 0.576, "formation_energy_eV_per_atom": -0.034, "structure_is_by_analogy": true}, {"formula": "UCo3", "space_group": "Pm-3m", "share_of_atoms": 0.424, "formation_energy_eV_per_atom": -0.074, "structure_is_by_analogy": true}], "energy_above_that_mixture_meV_per_atom": 35}, "measured": ["The calculation began from the structure of COD 1527301 (Journal of the Less-Common Metals 158, 287, 1990).", "Measured: volume 13.32 Å³/atom (diffraction)."], "structure": {"cell": {"a": 4.747, "c": 36.324}, "sites": [["U", "3a", 0, 0, 0], ["U", "6c", 0, 0, 0.1007], ["Co", "6c", 0, 0, 0.2207], ["Co", "6c", 0, 0, 0.3337], ["Co", "6c", 0, 0, 0.4656], ["Co", "9d", 0.5, 0, 0.5], ["Co", "18h", 0.1647, 0.8353, 0.3902]], "relaxed_in": "r²SCAN", "before_relaxation": {"source": "a measured one from the Crystallography Open Database", "space_group": "R-3m", "cell": {"a": 4.78, "c": 36.34}, "sites": [["U", "3a", 0, 0, 0], ["U", "6c", 0, 0, 0.104], ["Co", "6c", 0, 0, 0.226], ["Co", "6c", 0, 0, 0.333], ["Co", "6c", 0, 0, 0.445], ["Co", "9d", 0.5, 0, 0.5], ["Co", "18h", 0.1647, 0.8353, 0.3883]]}}, "notes_on_the_results": {"notes": ["DFT reaches this structure both by itself and after a learned potential has taken the relaxation's first steps. No distortion of lower symmetry was looked for, except any that an order of spins or orbitals brings, so the crystal may be unstable against one.", "In a separate calculation of its elastic constants at 0 K, a strain lowered the structure's energy, so it came out mechanically unstable. These values are for it undistorted.", "The crystal's relaxation moved far from the starting structure.", "The formation energy is relative to α-U and ferromagnetic fcc Co (lower in r²SCAN than its usual form).", "Learned potentials relaxed some other structures of this formula and put them higher, and DFT didn't calculate them, so one may still be lower. The nearest are in space groups P6/mmm and F-43m, and are estimated to lie about 20 and 55 meV per atom higher.", "The relaxed crystal is itself among the listed phases, one from the Materials Project, and the Materials Project or the COD lists a sample in its space group."]}, "run_times": {"relaxation_and_ground_state": ["The learned potential PET-OMat, first guess at the structure, which DFT may not use (18 atoms): 10 s on 4 vCPUs (Intel Xeon).", "r²SCAN single point, 2 runs (18 atoms, 49 k-points, spin-polarised): 1.7 to 1.9 min each on 4 vCPUs (Intel Xeon).", "r²SCAN single point, 4 runs (18 atoms, 242 k-points, spin-polarised, light settings): 11 to 17 min each on 32 vCPUs (Intel Xeon), summing to 55 min.", "r²SCAN single point, 7 runs (18 atoms, 242 k-points, spin-polarised, light settings): 88 s to 10 min each on 16 vCPUs, summing to 34 min.", "r²SCAN relaxation, 3 runs (18 atoms, spin-polarised): from 3.5 min (100 k-points, 9 steps) to 7.1 min (169 k-points, 6 steps) on 16 vCPUs (Intel Xeon), summing to 17 min.", "r²SCAN single point (18 atoms, 242 k-points, light settings): 64 s on 4 vCPUs (Intel Xeon).", "r²SCAN single point, 80 runs (18 atoms, spin-polarised): from 14 s to 4.8 min (both of those: 242 k-points, light settings) on 16 vCPUs, summing to 98 min.", "r²SCAN single point, with its SCF unconverged (18 atoms, 242 k-points, spin-polarised, light settings): 20 min on 16 vCPUs (Intel Xeon).", "r²SCAN single point with band energies (18 atoms, 432 k-points, bands at 104 k-points, spin-polarised): 2.4 min on 16 vCPUs (Intel Xeon).", "r²SCAN single point with density of states (18 atoms, 100 k-points, 800-point k-mesh for the density of states, spin-polarised): 26 s on 16 vCPUs (Intel Xeon).", "r²SCAN+SOC single point with density of states (18 atoms, 100 k-points, 800-point k-mesh for the density of states): 2.4 min on 16 vCPUs (Intel Xeon).", "Together these used 76 vCPU-hours."]}}